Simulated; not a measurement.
{"formula": "Na8TiAs4", "space_group": "Fd-3m", "property": "relaxed structure and formation energy", "method": {"name": "r²SCAN", "program": "dft", "known_error": "On compounds other than oxides and halides in our tests, it missed measured formation enthalpies by 0.06 eV per atom and volumes by 1.6% on average. Its competing phases and elements may have used one too. Put on one zero, their energies agreed within 0.13 meV per atom in nine of ten, but about one magnetic run in fifty ended in another state."}, "notes": ["A learned potential took the relaxation's first steps, and DFT finished it. No distortion of lower symmetry was looked for, except any that an order of spins or orbitals brings, so the crystal may be unstable against one.", "The hull is built from a list of measured and predicted phases of these elements, in the same method. Most of those were relaxed by a learned potential and then loosely by DFT, which in a few left the potential's cell as it was.", "In our tests the cohesive energies of 22 transition metals missed by 0.4 eV per atom on average, and a compound carries its elements' errors in proportion.", "A label such as Na1 counts that element's sites, in the structure's order.", "Our list of phases has no other structure of this formula, so none was compared.", "The gap in r²SCAN is typically 20 to 30% too narrow, by our tests."], "structure": {"origin_choice": 2, "cell": {"a": 13.719}, "sites": [["Na", "16c", 0, 0, 0], ["Na", "48f", 0.4039, 0.125, 0.125], ["Ti", "8a", 0.125, 0.125, 0.125], ["As", "32e", 0.23, 0.23, 0.23]], "relaxed_in": "r²SCAN", "before_relaxation": {"source": "a calculated one from the Materials Project", "space_group": "Fd-3m", "origin_choice": 2, "cell": {"a": 13.718}, "sites": [["Na", "16c", 0, 0, 0], ["Na", "48f", 0.4042, 0.125, 0.125], ["Ti", "8a", 0.125, 0.125, 0.125], ["As", "32e", 0.2301, 0.2301, 0.2301]]}}, "values": {"formation_energy_eV_per_atom": -0.688, "energy_above_hull_meV_per_atom": 0, "cohesive_energy_eV_per_atom": 2.59, "band_gap_eV": 1.58, "gap_is_direct": false, "least_direct_gap_eV": 1.66, "density_g_per_cm3": 2.73, "volume_Å3_per_atom": 24.83, "magnetic_order": "none", "dimensions_of_bonding": 3, "is_polar": false, "nearest_neighbours_Å": {"Ti–As": 2.5, "Na–Ti": 2.97, "Na–As": 3.0}, "neighbours": {"Na1": "2 Ti at 2.97 Å, 6 As at 3.18 Å and 6 Na at 3.22 Å [NaAs₆ octahedron, angles 80 to 100°]", "Na2": "4 As (2 at 3.00 and 2 at 3.14 Å) and 2 Na at 3.22 Å [NaAs₄, with angles of 81, 105 and 139°]", "Ti": "4 As at 2.50 Å and 4 Na at 2.97 Å [TiAs₄ tetrahedron]", "As": "1 Ti at 2.50 Å and 9 Na (3 at 3.00, 3 at 3.14 and 3 at 3.18 Å)"}, "lowest_mixture_of_other_formulas": [{"formula": "Na3As", "space_group": "P6_3/mmc", "share_of_atoms": 0.747, "formation_energy_eV_per_atom": -0.551, "structure_is_from": "the Materials Project"}, {"formula": "TiAs", "space_group": "P6_3/mmc", "share_of_atoms": 0.154, "formation_energy_eV_per_atom": -1.06, "structure_is_from": "the Materials Project"}, {"formula": "Na5As4", "space_group": "C2/m", "share_of_atoms": 0.099, "formation_energy_eV_per_atom": -0.527, "structure_is_from": "the Materials Project"}], "energy_above_that_mixture_meV_per_atom": -61}, "notes_on_the_results": {"notes": ["Through its 6 As, Na1 shares faces with 6 Na and 2 Ti, edges with 6 Na, and corners with 18 Na (Na–As–Na 129 to 146°). Through its 4 As, Na2 shares faces with 2 Na, edges with 4 Na and 1 Ti, and corners with 18 Na (Na–As–Na 91 to 151°) and 2 Ti. Through its 4 As, Ti shares faces with 4 Na, edges with 6 Na, and corners with 12 Na.", "The formation energy is relative to bcc Na, ω-Ti (lower in r²SCAN than its usual form) and black As (not its usual form).", "The relaxed crystal is itself among the listed phases, one from the Materials Project, and the Materials Project or the COD lists a sample in its space group.", "No moments survive from a start with parallel spins.", "The band gap is indirect, from Γ to a point near k = (0.67, 0.67, 0.03). The least direct gap lies at Γ. Here k is in the reciprocal axes of the conventional cell."]}, "run_times": {"relaxation_and_ground_state": ["r²SCAN single point, 2 runs (26 atoms): 19 s (4×4×4 k-mesh) and 22 s (16 k-points, spin-polarised) on 4 vCPUs (AMD EPYC).", "r²SCAN relaxation (26 atoms, 16 k-points, 4 steps): 17 s on 4 vCPUs (AMD EPYC).", "r²SCAN single point with band energies, 2 runs (26 atoms, 16 k-points): 9 s (bands at 13 k-points) and 12 s (bands at 22 k-points) on 16 vCPUs (AMD EPYC).", "r²SCAN single point with band energies (26 atoms, 16 k-points, bands at 11 k-points): 21 s on 4 vCPUs (AMD EPYC).", "Together these used 11 vCPU-minutes."]}}